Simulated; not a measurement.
{"material": "amorphous Al₅₀Si₅₀ oxynitride with 8% N", "nominal_atomic_percent": {"Al": 18.64, "N": 5.02, "O": 57.71, "Si": 18.64}, "how_its_cells_were_made": "The learned potential PET-MAD-S 1.6 cooled 6 melts of about 102 atoms (starting temperature 3800 to 4200 K) at 85 to 92 K/ps, with its pressure corrected to DFT's, to 45% of their starting temperature, and then to 300 K in a few ps. VASP, in r²SCAN+rVV10 without spin, then relaxed each glass's atoms and volume at 0 K. Springs kept the hot anions from pairing. So fast a quench leaves more disorder than a real glass has, and the composition may really crystallise or unmix.", "cell": "Number 5 of 6. One cell's values scatter about the glass's.", "atoms_in_the_cell": {"Al": 19, "N": 5, "O": 59, "Si": 19}, "structure": {"method": "A learned potential's quench, last relaxed in r²SCAN+rVV10 by our DFT code.", "cubic_cell_side_angstrom": 10.756, "positions_angstrom": {"Al": [[9.85, 9.89, 9.03], [10.35, 3.07, 0.14], [9.76, 0.1, 3.63], [1.75, 5.52, 0.1], [4.39, 6.66, 9.92], [2.04, 3.05, 5.83], [3.97, 0.12, 5.8], [3.81, 9.75, 0.18], [10.21, 2.61, 5.8], [0.47, 10.57, 1.06], [4.39, 2.51, 1.93], [8.45, 3.77, 2.59], [3.24, 5.48, 7.88], [8.45, 7.82, 6.54], [1.58, 8.57, 10.09], [10.08, 5.22, 6.26], [2.11, 2.24, 0.21], [3.45, 5.81, 5.39], [8.86, 5.74, 1.1]], "N": [[3.4, 4.25, 6.52], [8.95, 6.3, 10.16], [5.51, 8.95, 4.19], [9.2, 8.19, 8.46], [9.71, 6.86, 5.33]], "O": [[2.08, 9.87, 0.52], [7.38, 7.12, 4.39], [10.67, 9.4, 10.48], [1.86, 2.17, 4.35], [5.54, 6.66, 2.63], [2.47, 5.7, 4.02], [4.84, 4.12, 2.32], [7.83, 2.0, 8.14], [6.97, 0.08, 1.42], [9.79, 1.47, 4.66], [3.19, 8.11, 3.32], [7.88, 8.64, 0.31], [0.48, 1.53, 0.62], [2.07, 1.7, 9.27], [7.52, 0.02, 3.94], [5.39, 1.49, 2.9], [7.96, 2.18, 2.7], [4.9, 6.05, 8.2], [5.31, 5.75, 0.25], [7.06, 4.51, 8.46], [10.54, 0.47, 8.28], [7.58, 9.24, 6.14], [3.31, 10.69, 4.02], [9.47, 10.44, 1.78], [4.64, 2.58, 8.41], [0.73, 7.53, 3.32], [8.67, 2.52, 0.01], [6.13, 3.23, 6.41], [3.62, 1.82, 6.15], [6.31, 1.79, 10.22], [10.57, 5.83, 7.81], [2.28, 6.43, 1.46], [8.41, 0.07, 9.95], [3.98, 2.52, 0.16], [0.48, 4.11, 5.55], [3.34, 9.51, 6.63], [0.76, 6.87, 10.08], [1.47, 8.68, 8.34], [7.31, 4.9, 1.67], [1.1, 8.52, 5.76], [8.68, 4.73, 4.04], [2.73, 6.83, 6.81], [6.6, 7.28, 9.24], [2.95, 5.57, 9.57], [9.76, 4.25, 1.45], [9.81, 9.3, 4.36], [0.84, 0.11, 2.9], [3.53, 8.16, 10.15], [1.35, 3.87, 0.34], [9.09, 6.81, 2.45], [0.89, 2.14, 6.87], [8.9, 3.73, 6.56], [7.46, 6.46, 6.94], [5.67, 0.26, 5.83], [10.57, 3.04, 9.11], [4.51, 9.78, 1.74], [2.78, 1.71, 2.01], [4.39, 0.14, 9.77], [5.03, 6.4, 5.21]], "Si": [[7.84, 1.69, 9.74], [10.19, 6.73, 9.07], [4.78, 1.68, 9.75], [0.02, 8.09, 4.66], [8.71, 6.34, 3.94], [2.17, 6.89, 2.98], [5.8, 7.25, 4.11], [0.66, 1.82, 8.48], [7.48, 3.38, 7.36], [8.08, 7.69, 9.78], [8.23, 10.16, 0.75], [2.13, 1.0, 3.34], [2.19, 8.44, 6.93], [4.57, 2.95, 6.85], [6.9, 1.0, 2.76], [4.16, 9.38, 3.23], [6.62, 9.97, 5.09], [6.54, 6.03, 8.14], [5.7, 5.33, 1.73]]}}, "density": {"method": "The volume that VASP's r²SCAN+rVV10 gave after the learned potential's quench.", "known_error": "It was 4% from the measured density (root mean square) in 45 oxide glasses and dense films.", "g_per_cm3": 2.75}, "thermal_conductivity": {"method": "Calculated by the harmonic theory of Allen and Feldman, in r²SCAN+rVV10 without spin, by our plane-wave PAW DFT code. That relaxed the cell's atoms again at its volume, to 0.003 eV/Å, and found its force constants by perturbation theory, at 500 eV and Γ. They were interpolated to 4×4×4 wavevectors, with the long-ranged forces of the Born charges. A mode's diffusivity sums its couplings to the others by the heat flux, and we gave that sum's delta function a Gaussian's standard deviation of 1.5 meV, which is four spacings of the lower half of the modes. The modes have Bose–Einstein statistics, and the structure is frozen at every temperature. Anharmonicity, the long free paths of sound waves, any electrons' heat and a film's interfaces are left out.", "known_error": "It usually reads low, and it failed its check on films. For about 55 bulk oxide glasses at room temperature, it gave a median 0.8 of the measured value, and 0.65 to 1.1 for eight in ten. About a quarter of those were measured as diffusivities, which we multiplied by our own heat capacities. For 19 oxide and nitride films the median was 0.8 too, but that range was 0.5 to 1.6, and it predicted the changes between one laboratory's films no better than assuming none. In–Zn and In–Ga–Zn oxides read 0.45 to 0.75, and no oxide of Hf or Zr could be checked. Other temperatures are nearly unchecked, and the cold values can be much lower still, as Si₃N₄'s was at 100 K.", "at_300_k_w_per_m_k": 1.12, "along_x_y_and_z_at_300_k_w_per_m_k": [1.21, 1.13, 1.03], "by_temperature_w_per_m_k": {"100 K": 0.491, "150 K": 0.725, "200 K": 0.897, "250 K": 1.02, "300 K": 1.12, "400 K": 1.25, "500 K": 1.32, "600 K": 1.37}}, "dielectric_response": {"method": "Perturbation theory in r²SCAN+rVV10 by our DFT code, on a shifted 2×2×2 mesh, with the ions' part from the harmonic modes at Γ. One soft mode can dominate that part in a cell.", "known_error": "These weren't themselves checked against measurements. In 356 oxide cells both constants were a median 2% above those of a method in VASP, whose static constant erred by about 25% against measured oxides. That one was 1.6 to 1.8 times too high for five of nine films with much La or Zr, and only 0.4 to 0.6 of the four highest measured constants, those of Nb₂O₅, SrTa₂O₆, LaLuO₃ and a bismuth borate.", "electronic_dielectric_constant": 2.61, "static_dielectric_constant": 6.41, "mean_born_charges_e": {"Al": 2.77, "N": -2.03, "O": -1.75, "Si": 3.19}}, "run_times": ["r²SCAN+rVV10 relaxation, perturbation theory with a field and Allen–Feldman sums in our DFT code (102 atoms): 371 s on 16 vCPUs (AMD EPYC)."]}